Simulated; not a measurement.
{"formula": "Sr3La2CoFe4O15", "space_group": "R-3m", "property": "relaxed structure and formation energy", "method": {"name": "r²SCAN+U (U = 2.3 eV on Co and 2.5 eV on Fe)", "program": "dft", "known_error": "On oxides and halides with a U in our tests, it missed measured formation enthalpies by 0.03 eV per atom and volumes by 1% on average. Its competing phases and elements may have used any of our builds. Put on one zero, their energies agreed within 0.13 meV per atom in nine of ten, but about one magnetic run in fifty ended in another state."}, "notes": ["A learned potential took the relaxation's first steps, and DFT finished it. No distortion of lower symmetry was looked for, except any that an order of spins or orbitals brings, so the crystal may be unstable against one.", "The hull is built from a list of measured and predicted phases of these elements, in the same method. Most of those were relaxed by a learned potential and then loosely by DFT, which in a few left the potential's cell as it was.", "The energies of the metals with a U, and of O₂, F₂ and Cl₂, each have a shift that is fitted to measured formation enthalpies.", "The states at the Fermi level are averaged over about 0.1 eV.", "A label such as Sr1 counts that element's sites, in the structure's order.", "The formation energy is relative to fcc Sr (ferromagnetic in r²SCAN, unlike the real metal; the moments lower that metal by about 8 meV per Sr atom), double hcp La, Co's fitted energy, Fe's fitted energy and O₂'s fitted energy.", "Our list of phases has no other structure of this formula, so none was compared.", "The relaxed crystal is itself among the listed phases, one from the Materials Project.", "r²SCAN+U can choose the wrong magnetic order, or give one to a crystal that really has none."], "caution": "Some of these results are doubtful; see the notes after them.", "structure": {"cell": {"a": 5.464, "c": 33.501}, "sites": [["Sr", "3a", 0, 0, 0], ["Sr", "6c", 0, 0, 0.1989], ["La", "6c", 0, 0, 0.4019], ["Co", "3b", 0, 0, 0.5], ["Fe", "6c", 0, 0, 0.1012], ["Fe", "6c", 0, 0, 0.3], ["O", "9e", 0.5, 0, 0], ["O", "18h", 0.1629, 0.8371, 0.5347], ["O", "18h", 0.1665, 0.8335, 0.733]], "relaxed_in": "r²SCAN+U (U = 2.3 eV on Co and 2.5 eV on Fe)", "before_relaxation": {"source": "a calculated one from the Materials Project", "space_group": "R-3m", "cell": {"a": 5.531, "c": 33.72}, "sites": [["Sr", "3a", 0, 0, 0], ["Sr", "6c", 0, 0, 0.199], ["La", "6c", 0, 0, 0.4032], ["Co", "3b", 0, 0, 0.5], ["Fe", "6c", 0, 0, 0.1007], ["Fe", "6c", 0, 0, 0.2996], ["O", "9e", 0.5, 0, 0], ["O", "18h", 0.1589, 0.8411, 0.5342], ["O", "18h", 0.1647, 0.8353, 0.733]]}}, "values": {"formation_energy_eV_per_atom": -2.421, "energy_above_hull_meV_per_atom": 8, "band_gap_eV": 0.0, "states_at_fermi_level_per_eV_per_atom": 0.1, "unenhanced_sommerfeld_coefficient_mJ_per_K2_per_mol_of_atoms": 0.23, "density_g_per_cm3": 6.11, "volume_Å3_per_atom": 11.55, "magnetic_order": "ferromagnetic", "kind_of_order_is_decided_in_this_method": true, "net_moment_μB_per_formula_unit": 19.0, "dimensions_of_bonding": 3, "is_polar": false, "nearest_neighbours_Å": {"Fe–O": 1.91, "Co–O": 1.93, "La–O": 2.62, "Sr–O": 2.73}, "neighbours": {"Sr1 and Sr2": "12 O at 2.73 to 2.77 Å [SrO₁₂ cuboctahedron]", "La": "12 O (3 at 2.62, 6 at 2.73 and 3 at 2.79 Å) [LaO₁₂ cuboctahedron]", "Co": "6 O at 1.93 Å [CoO₆ octahedron]", "Fe1 and Fe2": "6 O at 1.91 to 1.96 Å [FeO₆ octahedron]", "O1 and O3": "2 Fe at 1.93 to 1.96 Å (179 to 180° apart), 2 Sr at 2.73 to 2.77 Å and 2 La at 2.73 to 2.79 Å", "O2": "1 Fe at 1.91 Å, 1 Co at 1.93 Å (Fe–O–Co 176°), 1 La at 2.62 Å and 3 Sr (2 at 2.73 and 1 at 2.76 Å)"}, "shortest_distances_of_other_pairs_Å": {"Sr–Fe": 3.27, "La–Co": 3.29, "Sr–Co": 3.33, "La–Fe": 3.34, "Sr–Sr": 3.82, "Co–Fe": 3.84, "Sr–La": 3.85, "Fe–Fe": 3.87}, "lowest_mixture_of_other_formulas": [{"formula": "Sr3LaFe4O12", "space_group": "Im-3m", "share_of_atoms": 0.702, "formation_energy_eV_per_atom": -2.396, "structure_is_by_analogy": true}, {"formula": "La2CoFeO6", "space_group": "P2_1/c", "share_of_atoms": 0.197, "formation_energy_eV_per_atom": -2.707, "structure_is_from": "the Materials Project"}, {"formula": "Sr6Co5O15", "space_group": "R3", "share_of_atoms": 0.048, "formation_energy_eV_per_atom": -2.112, "structure_is_from": "the Materials Project"}, {"formula": "SrCo3O6", "space_group": "C2", "share_of_atoms": 0.037, "formation_energy_eV_per_atom": -1.619, "structure_is_by_analogy": true}, {"formula": "La2O2(O2)", "space_group": "C2/m", "share_of_atoms": 0.017, "formation_energy_eV_per_atom": -3.24, "structure_is_by_analogy": true}], "energy_above_that_mixture_meV_per_atom": 8}, "notes_on_the_results": {"notes": ["Through its 12 O, Sr1 shares faces with 6 La and 8 Fe, and corners with 12 Sr. Through its 12 O, Sr2 shares faces with 3 Sr, 3 La, 3 Co and 5 Fe, and corners with 9 Sr and 3 La. Through its 12 O, La shares faces with 6 Sr, 1 Co and 7 Fe, and corners with 3 Sr and 9 La. Through its 6 O, Co shares faces with 6 Sr and 2 La, and corners with 6 Fe. Through its 6 O, Fe1 shares faces with 5 Sr and 3 La, and corners with 3 Co and 3 Fe (Fe–O–Fe 179°). Through its 6 O, Fe2 shares faces with 4 Sr and 4 La, and corners with 6 Fe (Fe–O–Fe 179 to 180°).", "The Co and Fe ions lie on a symmetry axis and, by a rough count from the net moment, may have their d level partly filled, and no run started from a Jahn–Teller distortion that alternates from ion to ion. So r²SCAN+U could have missed a gap that needs such a distortion, or an order of the orbitals or charges.", "Occupations of the d shells' natural orbitals, out of 1 for each spin, with U = 2.3 eV on Co and 2.5 eV on Fe: Co, majority 1.00 × 3, 0.76 × 2 and minority 0.99 × 2, 0.23 × 2, 0.13; Fe1, majority 1.00 × 3, 0.91 × 2 and minority 0.27 × 2, 0.15 × 2, 0.14; Fe2, majority 1.00 × 3, 0.90 × 2 and minority 0.28 × 2, 0.15 × 3.", "The electrons with a U may settle in several states, and this is the lowest that a search found in this cell.", "The crystal comes out as a metal with its U, which suits insulators: a U favours moments, and an order of charges or orbitals that would open a gap can be missed."]}, "run_times": {"relaxation_and_ground_state": ["The learned potential PET-OMat, first guess at the structure, which DFT may not use (25 atoms): 9 s on 4 vCPUs (AMD EPYC).", "r²SCAN+U single point, 13 runs (25 atoms, spin-polarised): from 14 s (25 k-points, light settings) to 56 s (49 k-points) on 4 vCPUs (AMD EPYC), summing to 6.9 min.", "r²SCAN+U single point, 24 runs (spin-polarised): from 11 s (25 atoms, 100 k-points, light settings) to 2.1 min (100 atoms, 64 k-points, light settings) on 16 vCPUs (AMD EPYC), summing to 15 min.", "r²SCAN+U search for the lowest filling of the orbitals, 2 runs (25 atoms, 16 k-points, spin-polarised, light settings): 18 s to 6.0 min each on 4 vCPUs (AMD EPYC).", "r²SCAN+U relaxation, 6 runs (spin-polarised): from 39 s (25 atoms, 196 k-points, 7 steps) to 4.1 min (50 atoms, 80 k-points, 8 steps) on 16 vCPUs (AMD EPYC), summing to 8.3 min.", "r²SCAN+U single point (25 atoms, 100 k-points, light settings): 27 s on 4 vCPUs (AMD EPYC).", "r²SCAN+U single point with band energies, 3 runs (25 atoms, 392 k-points, spin-polarised): from 28 s (bands at 7 k-points) to 49 s (bands at 88 k-points) on 16 vCPUs (AMD EPYC), summing to 1.9 min.", "Together these used 7.7 vCPU-hours."]}}